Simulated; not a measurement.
{"formula": "LaMg2", "space_group": "Fd-3m", "property": "surface energy and work function", "of": {"face": "(1 1 1)", "terminations": ["half a plane of La, with Mg at 0.63 Å beneath it as cut", "half a plane of La, with 3 Mg at 1.90 Å beneath it as cut"]}, "method": {"name": "r²SCAN on a slab", "program": "dft", "known_error": "In our r²SCAN tests, work functions were 0.2 eV too low on average and up to 0.7 (37 faces of 16 crystals), and five elements' mean surface energies within 21% of measurement; compounds' are untested."}, "notes": ["The surface stress is rough: in our test on one face of a metal, it went from 0.8 to 1.9 N/m with the mesh and the thickness.", "The cut leaves half of one plane on each side, and a face that ends in a whole plane can have very different values.", "The cut breaks 26.9 La–Mg (3.65 Å), 9.0 Mg–Mg (3.11 Å) and 6.0 La–La (3.81 Å) bonds per nm², for the two new faces together.", "The slab's two sides differ, so its energy and stress are their means, and any pair of numbers is in the order of the terminations.", "The slab is bare and stoichiometric. A learned potential (PET-OMat) chose its cut and starting positions, from which r²SCAN relaxed it, with its middle held. A reconstruction may have been missed, and no other thickness was tried."], "values": {"mean_surface_energy_J_per_m2": 0.96, "work_function_eV": [3.09, 2.96], "mean_tensile_surface_stress_averaged_over_directions_N_per_m": 0.4, "outer_atoms_move_out_from_slab_middle_A": [{"La": -0.21}, {"La": -0.48}]}, "structure": {"origin_choice": 2, "cell": {"a": 8.793}, "sites": [["La", "8a", 0.125, 0.125, 0.125], ["Mg", "16d", 0.5, 0.5, 0.5]], "relaxed_in": "r²SCAN", "starting_structure": "a measured one from the Crystallography Open Database", "slab": {"atoms": 36, "thickness_A": 15.2, "surface_cell": {"a": 6.22, "b": 10.77, "gamma": 90.0}}}, "ground_state": {"method": "r²SCAN", "program": "dft", "energy_above_hull_meV_per_atom": 0, "magnetic_order": "none"}, "notes_on_the_results": {"notes": ["Another cut of this face gives 0.9 J/m², as the mean of its two sides.", "Another cut of this face gives 1.01 J/m²."]}, "run_times": {"this_property": ["The learned potential PET-OMat, first guess at the structure, which DFT may not use (6 atoms): 8 s on 4 vCPUs (Intel Xeon).", "The learned potential PET-OMat, screening and relaxations of candidate slabs, 4 runs (at most 112 atoms): from 31 s (1 face) to 94 s (7 faces) on 16 vCPUs (AMD EPYC), summing to 3.6 min.", "r²SCAN relaxation in a fixed cell, 7 runs (cell with vacuum): from 21 s (18 atoms, 36 k-points, 4 steps) to 97 s (36 atoms, 24 k-points, 4 steps) on 16 vCPUs (AMD EPYC), summing to 7.2 min.", "r²SCAN single point, 9 runs: from 19 s (18 atoms, 81 k-points, cell with vacuum) to 1.9 min (36 atoms, 54 k-points, cell with vacuum) on 16 vCPUs (AMD EPYC), summing to 9.1 min.", "r²SCAN single point, 3 runs (6 atoms): from 36 s (1,053 k-points) to 48 s (1,323 k-points) on 4 vCPUs (AMD EPYC), summing to 2.0 min.", "Together these used 5.5 vCPU-hours.", "These runs were for 7 cuts of its faces together."]}}